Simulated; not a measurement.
{"formula": "Na3AsSe4", "space_group": "I-43m", "property": "band gap", "method": {"name": "HSE06, without phonons or spin–orbit coupling, but for the values that name the coupling", "program": "dft", "known_error": "In our tests on 150 semiconductors to which it gave 1 to 4 eV, HSE06 missed the measured gap by 0.3 eV on average, and was up to about 1 eV too narrow in ionic ones."}, "notes": ["In our tests on 16 gaps under 4 eV, HSE06 with the coupling was 0.2 eV narrower than measured on average, and it can be 1 eV narrower in an ionic crystal."], "structure": {"cell": {"a": 7.302}, "sites": [["Na", "6b", 0, 0.5, 0.5], ["As", "2a", 0, 0, 0], ["Se", "8c", 0.1846, 0.1846, 0.1846]], "relaxed_in": "r²SCAN+rVV10", "starting_structure": "a calculated one, made by putting other elements into a structure from the Materials Project or the Crystallography Open Database and relaxing it with the learned potential PET-OMat"}, "values": {"band_gap_eV": 1.43, "gap_type": "direct", "valence_top_at": "H", "conduction_bottom_at": "H", "least_direct_gap_eV": 1.43, "band_gap_with_spin_orbit_eV": 1.38}, "ground_state": {"method": "r²SCAN+rVV10", "program": "dft", "energy_above_hull_meV_per_atom": 0, "band_gap_eV": 0.84, "magnetic_order": "none"}, "notes_on_the_results": {"notes": ["The gap with spin–orbit coupling is HSE06's, less the 0.05 eV that the coupling takes from the gap in r²SCAN on this structure."]}, "run_times": {"this_property": ["HSE06 single point with band energies (8 atoms, 5×5×5 k-mesh, bands at 1 k-point): 28 s on 16 vCPUs (AMD EPYC).", "r²SCAN single point, 2 runs (8 atoms): 5 s (4×4×4 k-mesh) and 6 s (6×6×6 k-mesh) on 4 vCPUs (AMD EPYC).", "r²SCAN single point with band energies, 3 runs (8 atoms, 5×5×5 k-mesh): from 5 s (bands at 11 k-points) to 9 s (bands at 47 k-points) on 4 vCPUs (AMD EPYC), summing to 21 s.", "r²SCAN+SOC single point with band energies (8 atoms, 5×5×5 k-mesh, with a search for the band edges over many further k-points): 7 s on 16 vCPUs (AMD EPYC).", "Together these used 11 vCPU-minutes.", "Of these, the runs added for a study of the band edges with spin–orbit coupling (methods run: r²SCAN, r²SCAN+SOC) used 4.0 vCPU-minutes.", "A calculation may also rest on runs that weren't added for it."]}}